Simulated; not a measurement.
{"title": "On fluorinated monoclinic ZrO₂(-111), with 18.0 F per nm², Ga(CH₃)₃ hands one CH₃ to one Zr atom, and leaves with one of the surface's halogen atoms", "sort": "barrier of a ligand exchange", "process": "A model of a step in thermal atomic layer etching. Materials and reagents are varied systematically, so this pair needn't be a known or workable etch.", "equation": "F* + Ga(CH₃)₃ → CH₃* + GaF(CH₃)₂", "notation": "A star marks what is bound to the surface. Each gas is the one written molecule, though some would condense or form dimers, as those of Al and Ga do strongly.", "surface": "fluorinated monoclinic ZrO₂(-111), with 18.0 F per nm². The reacting atom is one of the top Zr atoms, chosen for its bonds to F. It starts with 5 F and 3 O as neighbours, of which 1 F is terminal. Only paths that hand the ligand to that atom were searched.", "series": [{"series": "On fluorides and fluorinated surfaces, Ga(CH₃)₃ hands one CH₃ to a metal atom, and leaves with one of the surface's halogen atoms", "what_changes": "the surface", "here": "fluorinated monoclinic ZrO₂(-111), with 18.0 F per nm²"}, {"series": "On fluorinated monoclinic ZrO₂(-111), with 18.0 F per nm², a reagent hands one CH₃ to one Zr atom, and leaves with one of the surface's halogen atoms", "what_changes": "the reagent", "here": "Ga(CH₃)₃"}, {"series": "On fluorinated monoclinic ZrO₂(-111), with 18.0 F per nm², M(CH₃)₃ hands one CH₃ to one Zr atom, and leaves with one of the surface's halogen atoms", "what_changes": "the central atom M", "here": "Ga"}, {"series": "On fluorinated monoclinic ZrO₂(-111), with 18.0 F per nm², GaL₃ hands one L to one Zr atom, and leaves with one of the surface's halogen atoms", "what_changes": "the ligand L", "here": "CH₃"}], "method": {"slab": "The slab was cut from the bulk crystal, with 3 trilayers, of which the lowest is held. Some of the top layer's O were each exchanged for two F, at places that were sought with the learned potential PET-MAD and ranked in r²SCAN+rVV10. That layer is an oxyfluoride, with about a quarter of the F below the surface. Its back has the same ending, which is held too. For this record DFT relaxed all but the 48 held atoms of the slab's 132 (Zr₃₆O₄₈F₄₈), in a periodic cell of 11.97 by 12.18 Å at 114° (1.33 nm²) that is 27.5 Å high.", "dft": "Plane-wave PAW DFT, with a cutoff of 570 eV (around which the plane waves fade out), the Γ point alone, Gaussian smearing of 0.02 eV and a dipole correction. Each gas is one molecule in a box, at the same cutoff. Structures were converged on r²SCAN+rVV10's own forces, to 0.03 eV/Å unless a doubt says otherwise, by our optimiser, in which a learned potential only chooses the next point. Each energy is then a single point with a search for lower electronic states, magnetic ones included. The values in HSE06-D3(BJ), rev-vdW-DF2, RPBE and ωB97M-V are such single points on r²SCAN+rVV10's structures, and not those methods' own minima or saddles. RPBE has no dispersion term, so can put a state that dispersion binds, as it does a large adsorbed molecule, far too high.", "search": "Paths were searched with the potential PET-MAD (PET-MAD-S 1.6, learned from r²SCAN without spin), with D3(BJ) added. From 45 choices of reacting atoms it relaxed 273 poses with the bonds half made, tried to climb from 49 of them to saddles, and drove the bonds from 52 other starts, and found 55 paths, repeats included. The choices were of these sorts: Ga goes to a terminal F of the same Zr atom; Ga goes to a terminal F that isn't bonded to that Zr atom; Ga goes to a bridging F of the same Zr atom; Ga goes to a bridging F that isn't bonded to that Zr atom. 4 of the lowest paths were then tried in DFT. The record gives one that runs downhill from the gas if there is one, and otherwise the lowest, preferring those without side reactions. Each saddle has a negative curvature in DFT, and was followed down on both sides. A lower path, or another reaction altogether, may exist. Any barrier between the gas and the path's start wasn't searched for in DFT. Where a path's products lie above its saddle, it was ranked mostly by their energy in the potential. The potential also searched for deeper bound states, from about 30 starts in which the ligand had already passed.", "zero_point_terms": "They are harmonic, from the vibrations of 15 atoms at and around the reacting bonds, with all the others held.", "warnings": "The optimiser's points go through the program's interface for dynamics, which can warn of a trajectory's energy whenever the search jumps to an unrelated structure. A real change of electronic state at a given structure shows against its single point, and is then listed as a doubt."}, "known_errors": ["This sort missed our check against the temperatures at which chlorosilanes begin to exchange Cl for F on fluoride powders, which tests only an order. Over 14 cases, the path's highest point over the free reagent in r²SCAN+rVV10 put 16 of 22 like pairs (73%) in the measured order, where the mark was 75% and chance gives 50%. No other reagent or sort of surface was tested. Si(CH₃)₄, which doesn't react, lay above SiCl₄ on 5 of the 5 fluorides that have both values, where the mark was 5 of 6. No single step's measured barrier was found.", "A search with twice the effort and another seed led DFT to a highest saddle or a product over 0.1 eV lower in 8 of 28 repeated cases (by up to 1.19 eV), and to another sort of outcome in 3. On bare oxides alone, it found a lower one in 4 of 7. A finer k-mesh changed 14 cases' energies by 0.003 eV on average (0.4% of their mean size), and by at most 0.01.", "Molecules and crystals passed our check of the changes between like cases, against measured or tabulated enthalpies, which include the vibrations that these energies lack. r²SCAN+rVV10's mean errors, with their shares of the enthalpies' mean size, were 0.17 eV (5%) for 19 sublimations of halides, 0.10 eV (9%) for 13 gaseous dimers and adducts, 0.31 eV (33%) for 9 gas reactions that each exchange two to four F for Cl (half of it from InF₃ alone) and 0.33 eV (35%) for 4 reactions that form gaseous acetylacetonates. In the first two groups its values mostly lie above the enthalpies. On r²SCAN+rVV10's structures the four shares were 4, 8, 50 and 52% in HSE06-D3(BJ); 11, 10, 39 and 46% in rev-vdW-DF2; 43, 42, 41 and 53% in RPBE; 4, 5, 35 and 24% in ωB97M-V.", "Energies are electronic ones, extrapolated to no smearing, with no zero-point, thermal or entropy terms and no spin–orbit coupling. They hold for this slab and coverage, and the slab's size wasn't varied for this case."], "doubts": ["Some of these results are doubtful; see the notes after them."], "reacting_bonds": {"site_and_mechanism": "Ga goes to a terminal F of the same Zr atom", "bonds_to_form": ["C142–Zr112", "Ga133–F131"], "bonds_to_break": ["Ga133–C142"], "bonds_free_to_break_or_stay": ["F131–Zr112"]}, "outcome": "Two saddles were found on the path. This path's largest rise is from the path's start to the products apart. Off this path, a larger rise is the leaving molecule's desorption (with any later settling of the surface), after the exchange, from the most strongly bound state that a separate search found.", "values": [{"quantity": "barrier", "definition": "The energy of saddle 1 less that of the path's start. It's the path's largest rise from a minimum to a later saddle.", "eV": {"r²SCAN+rVV10": 0.61, "HSE06-D3(BJ)": 0.63, "rev-vdW-DF2": 0.61, "RPBE": 0.87, "ωB97M-V": 0.66}, "agreement": "The slab's 4 methods with dispersion span 0.05 eV, or 8% of r²SCAN+rVV10's value.", "zero_point_term_to_add_eV": {"r²SCAN+rVV10": 0.03}}, {"quantity": "saddle's energy from the gas", "definition": "The energy of saddle 1 less that of the reactants apart. It's negative where the saddle lies below the gas's level.", "eV": {"r²SCAN+rVV10": 0.04, "HSE06-D3(BJ)": 0.0, "rev-vdW-DF2": 0.2, "RPBE": 1.14, "ωB97M-V": 0.08}, "agreement": "The slab's 4 methods with dispersion span 0.20 eV. RPBE, without dispersion, has the same sign as r²SCAN+rVV10.", "zero_point_term_to_add_eV": {"r²SCAN+rVV10": 0.07}}, {"quantity": "reverse barrier", "definition": "The energy of saddle 1 less that of the path's end. It's the largest such rise on the way back from the path's end.", "eV": {"r²SCAN+rVV10": 0.51, "HSE06-D3(BJ)": 0.6, "rev-vdW-DF2": 0.51, "RPBE": 0.57, "ωB97M-V": 0.54}, "agreement": "The slab's 4 methods with dispersion span 0.09 eV, or 18% of r²SCAN+rVV10's value.", "zero_point_term_to_add_eV": {"r²SCAN+rVV10": -0.02}}, {"quantity": "largest rise", "definition": "Each method's own largest rise from one state to a later one, between the reactants and the products, among the path's states that it calculated. In r²SCAN+rVV10 it's from the path's start to the products apart.", "eV": {"r²SCAN+rVV10": 1.53, "HSE06-D3(BJ)": 1.52, "rev-vdW-DF2": 1.35, "RPBE": 1.14, "ωB97M-V": 1.54}, "agreement": "The slab's 4 methods with dispersion span 0.19 eV, or 12% of r²SCAN+rVV10's value.", "zero_point_term_to_add_eV": {"r²SCAN+rVV10": -0.03}}, {"quantity": "adsorption energy", "definition": "The energy of the path's start less that of the reactants apart. It's negative where the gas binds, before it reacts. Only places near the reacting sites were searched.", "eV": {"r²SCAN+rVV10": -0.57, "HSE06-D3(BJ)": -0.63, "rev-vdW-DF2": -0.41, "RPBE": 0.27, "ωB97M-V": -0.58}, "agreement": "The slab's 4 methods with dispersion agree on the sign, and span 0.22 eV, or 39% of r²SCAN+rVV10's value. RPBE, without dispersion, has the opposite sign to r²SCAN+rVV10.", "zero_point_term_to_add_eV": {"r²SCAN+rVV10": 0.04}}, {"quantity": "reaction energy", "definition": "The energy of the products apart less that of the reactants apart. It's negative where the step releases energy. The surface after was relaxed from this path's end, and may not be in its lowest form.", "eV": {"r²SCAN+rVV10": 0.96, "HSE06-D3(BJ)": 0.89, "rev-vdW-DF2": 0.94, "RPBE": 1.07, "ωB97M-V": 0.96}, "agreement": "The slab's 4 methods with dispersion agree on the sign, and span 0.07 eV, or 7% of r²SCAN+rVV10's value. RPBE, without dispersion, has the same sign as r²SCAN+rVV10.", "zero_point_term_to_add_eV": {"r²SCAN+rVV10": 0.0}}, {"quantity": "reaction energy before anything leaves", "definition": "The energy of the path's end less that of the reactants apart.", "eV": {"r²SCAN+rVV10": -0.47, "HSE06-D3(BJ)": -0.6, "rev-vdW-DF2": -0.31, "RPBE": 0.57, "ωB97M-V": -0.47}, "agreement": "The slab's 4 methods with dispersion agree on the sign, and span 0.29 eV, or 62% of r²SCAN+rVV10's value. RPBE, without dispersion, has the opposite sign to r²SCAN+rVV10.", "zero_point_term_to_add_eV": {"r²SCAN+rVV10": 0.09}}, {"quantity": "desorption energy of what leaves", "definition": "The energy of the products apart less that of the path's end. It includes the surface's relaxation afterwards, and no barrier to it was searched for.", "eV": {"r²SCAN+rVV10": 1.43, "HSE06-D3(BJ)": 1.49, "rev-vdW-DF2": 1.24, "RPBE": 0.5, "ωB97M-V": 1.43}, "agreement": "The slab's 4 methods with dispersion agree on the sign, and span 0.25 eV, or 17% of r²SCAN+rVV10's value. RPBE, without dispersion, has the same sign as r²SCAN+rVV10.", "zero_point_term_to_add_eV": {"r²SCAN+rVV10": -0.09}}, {"quantity": "energy of the deepest bound state that a separate search found", "definition": "From the reactants apart. The potential proposed it, and DFT relaxed it. The way into it wasn't calculated. In it the exchange is done, and the molecule that is to leave is still adsorbed. It has the bonds Zr103–F131 2.09, Zr112–C142 2.20, F128–Ga133 2.03, F131–Ga133 2.00, Ga133–C134 1.93 and Ga133–C138 1.93 Å.", "eV": {"r²SCAN+rVV10": -1.04, "HSE06-D3(BJ)": -1.2, "rev-vdW-DF2": -0.75, "RPBE": 0.46, "ωB97M-V": -1.1}, "agreement": "The slab's 4 methods with dispersion agree on the sign, and span 0.45 eV, or 43% of r²SCAN+rVV10's value. RPBE, without dispersion, has the opposite sign to r²SCAN+rVV10."}, {"quantity": "rise from that state", "definition": "The energy of the leaving gas and the surface after the step, less that state's. It is the leaving molecule's desorption (with any later settling of the surface), after the exchange, from the most strongly bound state that a separate search found. It matters only if the molecule reaches that state. The other values count from the path's own states.", "eV": {"r²SCAN+rVV10": 2.01, "HSE06-D3(BJ)": 2.1, "rev-vdW-DF2": 1.69, "RPBE": 0.61, "ωB97M-V": 2.06}, "agreement": "The slab's 4 methods with dispersion span 0.41 eV, or 20% of r²SCAN+rVV10's value."}], "rate_constants": {"about": "log₁₀ of rates in s⁻¹ over one saddle at one site, by harmonic transition-state theory. Each takes its method's energies, and r²SCAN+rVV10's quantum vibrations of the atoms that the zero-point terms cover, with those under 50 cm⁻¹ raised to that. The spread is that of the methods with dispersion. It isn't the whole error, since tunnelling, other paths, anharmonic motion and the other atoms' entropy are left out. None is given where a barrier is too low for the theory, or from a molecule that the method binds by under 3kT. They haven't been checked against measurements, and aren't rates of growth or etching.", "tables": [{"of": "From the gas over saddle 1. It's for a free site and an ideal gas at 1 Torr, and holds while adsorbed molecules mostly desorb again. None is given where they would mostly fill the site. The products lie above this saddle, so the whole step can be far slower.", "rates": [{"celsius": 150, "log10_per_second": {"r²SCAN+rVV10": -2.1, "HSE06-D3(BJ)": -1.6, "rev-vdW-DF2": -4.0, "RPBE": -15.2, "ωB97M-V": -2.5}, "spread_in_decades": 2.4}, {"celsius": 250, "log10_per_second": {"r²SCAN+rVV10": -1.8, "HSE06-D3(BJ)": -1.4, "rev-vdW-DF2": -3.4, "RPBE": -12.4, "ωB97M-V": -2.2}, "spread_in_decades": 2.0}, {"celsius": 350, "log10_per_second": {"r²SCAN+rVV10": -1.5, "HSE06-D3(BJ)": -1.2, "rev-vdW-DF2": -2.9, "RPBE": -10.5, "ωB97M-V": -1.9}, "spread_in_decades": 1.7}]}, {"of": "From the path's start over saddle 1. The molecule can desorb instead, so this doesn't rank gases by how readily they react. The products lie above this saddle, so the whole step can be far slower.", "rates": [{"celsius": 150, "log10_per_second": {"r²SCAN+rVV10": 3.9, "HSE06-D3(BJ)": 3.7, "rev-vdW-DF2": 3.9, "RPBE": null, "ωB97M-V": 3.3}, "spread_in_decades": 0.6}, {"celsius": 250, "log10_per_second": {"r²SCAN+rVV10": 5.3, "HSE06-D3(BJ)": 5.1, "rev-vdW-DF2": 5.3, "RPBE": null, "ωB97M-V": 4.8}, "spread_in_decades": 0.5}, {"celsius": 350, "log10_per_second": {"r²SCAN+rVV10": 6.3, "HSE06-D3(BJ)": 6.1, "rev-vdW-DF2": 6.3, "RPBE": null, "ωB97M-V": 5.9}, "spread_in_decades": 0.4}]}, {"of": "Backwards from the path's end over saddle 1. The molecule can desorb instead, so this doesn't rank gases by how readily they react.", "rates": [{"celsius": 150, "log10_per_second": {"r²SCAN+rVV10": 7.1, "HSE06-D3(BJ)": 6.0, "rev-vdW-DF2": 7.1, "RPBE": 6.4, "ωB97M-V": 6.7}, "spread_in_decades": 1.1}, {"celsius": 250, "log10_per_second": {"r²SCAN+rVV10": 8.2, "HSE06-D3(BJ)": 7.4, "rev-vdW-DF2": 8.2, "RPBE": 7.7, "ωB97M-V": 7.9}, "spread_in_decades": 0.8}, {"celsius": 350, "log10_per_second": {"r²SCAN+rVV10": 9.0, "HSE06-D3(BJ)": 8.3, "rev-vdW-DF2": 9.0, "RPBE": 8.5, "ωB97M-V": 8.7}, "spread_in_decades": 0.7}]}]}, "notes": ["Where two minima follow each other on the path, the saddle between them wasn't located. They can differ in conformation or in bonding."], "states": {"about": "All of these are r²SCAN+rVV10's, unless a key names another method. An atom's number is its place in the cell, and a bonded neighbour is any atom within about 1.3 times the sum of the covalent radii, which at a saddle can be a mere contact. Energies count from the surface before the step, with any arriving gas far away. An imaginary wavenumber is from DFT's curvature along a direction that the optimiser's model gave, so its size is a lower limit. Stiff vibrations are the harmonic ones above 1300 cm⁻¹, of the atoms around the reacting bonds alone. A slab's gap and edges are those of the whole thin slab at its k-points, surface states and underside included, so they aren't the material's own. Where a molecule has no bound empty level, its LUMO is a state of its box. The dipole is the whole cell's, and is positive where its positive end is on top.", "in_order": [{"state": "the surface before the step", "is": "a minimum", "lengths_Å": {"F131–Zr112": 1.89}, "bonded_neighbours_Å": {"Zr112": "F131 1.89, F102 2.20, F118 2.23, F121 2.33, F117 2.41, O109 2.03, O88 2.17, O86 2.19", "F131": "Zr112 1.89"}, "bader_charges_e": {"Zr112": 2.78, "F131": -0.65}, "gap_eV": {"r²SCAN+rVV10": 4.72, "HSE06-D3(BJ)": 5.87}, "band_edges_from_the_vacuum_eV": {"r²SCAN+rVV10": {"highest_filled": -9.63, "lowest_empty": -4.91}, "HSE06-D3(BJ)": {"highest_filled": -10.51, "lowest_empty": -4.64}}, "dipole_e_Å": 0.02}, {"state": "the arriving gas", "is": "a molecule of GaC₃H₉", "lengths_Å": {"Ga133–C142": 1.96}, "bonded_neighbours_Å": {"Ga133": "C134 1.96, C142 1.96, C138 1.96", "C142": "H144 1.09, H143 1.09, H145 1.09, Ga133 1.96"}, "bader_charges_e": {"Ga133": 1.31, "C142": -0.41}, "homo_lumo_gap_eV": {"r²SCAN+rVV10": 5.43, "HSE06-D3(BJ)": 6.16}}, {"state": "the path's start", "is": "a minimum", "energy_eV": -0.57, "lengths_Å": {"C142–Zr112": 3.88, "Ga133–F131": 2.35, "Ga133–C142": 1.98, "F131–Zr112": 1.93}, "bonded_neighbours_Å": {"Zr112": "F131 1.93, F102 2.20, F118 2.22, F121 2.31, F117 2.42, O109 2.03, O88 2.15, O86 2.16", "F131": "Zr112 1.93, Ga133 2.35", "Ga133": "C138 1.96, C134 1.96, C142 1.98, F131 2.35", "C142": "H143 1.09, H144 1.09, H145 1.09, Ga133 1.98"}, "bader_charges_e": {"Zr112": 2.79, "F131": -0.69, "Ga133": 1.36, "C142": -0.42, "sum over the atoms from the gas": 0.02}, "gap_eV": {"r²SCAN+rVV10": 1.37, "HSE06-D3(BJ)": 2.2}, "dipole_e_Å": -0.07}, {"state": "intermediate 1", "is": "a minimum", "energy_eV": -0.57, "lengths_Å": {"C142–Zr112": 3.87, "Ga133–F131": 2.33, "Ga133–C142": 1.98, "F131–Zr112": 1.93}}, {"state": "saddle 1", "is": "a saddle", "energy_eV": 0.04, "lengths_Å": {"C142–Zr112": 2.41, "Ga133–F131": 1.93, "Ga133–C142": 2.43, "F131–Zr112": 2.06}, "angles_deg": {"Ga133–C142–Zr112": 89, "F131–Zr112–C142": 76, "C142–Ga133–F131": 77, "Zr112–F131–Ga133": 117}, "imaginary_wavenumber_per_cm": 84, "bonded_neighbours_Å": {"Zr112": "O109 2.06, O86 2.40, O88 2.41, F131 2.06, F118 2.15, F121 2.21, F102 2.34, F117 2.42, C142 2.41", "F131": "Ga133 1.93, Zr112 2.06", "Ga133": "C134 1.93, C138 1.93, C142 2.43, F131 1.93", "C142": "H143 1.09, H144 1.09, H145 1.11, Zr112 2.41, Ga133 2.43"}, "bader_charges_e": {"Zr112": 2.69, "F131": -0.75, "Ga133": 1.46, "C142": -0.47}, "gap_eV": {"r²SCAN+rVV10": 3.21, "HSE06-D3(BJ)": 4.11}, "dipole_e_Å": 0.79, "other_bonds_since_the_reactants": "Zr107–F125 parted"}, {"state": "intermediate 2", "is": "a minimum", "energy_eV": -0.01, "lengths_Å": {"C142–Zr112": 2.32, "Ga133–F131": 1.91, "Ga133–C142": 2.71, "F131–Zr112": 2.1}, "other_bonds_since_the_reactants": "Zr107–F125 parted"}, {"state": "saddle 2", "is": "a saddle", "energy_eV": 0.0, "lengths_Å": {"C142–Zr112": 2.31, "Ga133–F131": 1.9, "Ga133–C142": 2.74, "F131–Zr112": 2.1}, "angles_deg": {"Ga133–C142–Zr112": 92, "F131–Zr112–C142": 71, "C142–Ga133–F131": 64, "Zr112–F131–Ga133": 131}, "imaginary_wavenumber_per_cm": 43, "bonded_neighbours_Å": {"Zr112": "O109 2.07, O86 2.38, O88 2.38, F131 2.10, F118 2.18, F121 2.27, F102 2.36, F117 2.38, C142 2.31", "F131": "Ga133 1.90, Zr112 2.10", "Ga133": "F131 1.90, C134 1.92, C138 1.93", "C142": "H143 1.09, H144 1.10, H145 1.10, Zr112 2.31"}, "bader_charges_e": {"Zr112": 2.64, "F131": -0.75, "Ga133": 1.46, "C142": -0.39}, "gap_eV": {"r²SCAN+rVV10": 2.95, "HSE06-D3(BJ)": 3.85}, "dipole_e_Å": 0.92, "other_bonds_since_the_reactants": "Zr107–F125 parted"}, {"state": "intermediate 3", "is": "a minimum", "energy_eV": -0.01, "lengths_Å": {"C142–Zr112": 2.31, "Ga133–F131": 1.9, "Ga133–C142": 2.85, "F131–Zr112": 2.09}, "other_bonds_since_the_reactants": "Zr107–F125 and Zr108–F126 parted"}, {"state": "the path's end", "is": "a minimum", "energy_eV": -0.47, "lengths_Å": {"C142–Zr112": 2.24, "Ga133–F131": 1.99, "Ga133–C142": 3.83, "F131–Zr112": 2.06}, "bonded_neighbours_Å": {"Zr112": "F131 2.06, F118 2.15, F121 2.19, F117 2.33, F102 2.52, O109 2.10, O88 2.57, O86 2.62, C142 2.24", "F131": "Ga133 1.99, Zr112 2.06", "Ga133": "C138 1.93, C134 1.93, F131 1.99, F129 2.02", "C142": "H143 1.09, H144 1.09, H145 1.09, Zr112 2.24"}, "bader_charges_e": {"Zr112": 2.61, "F131": -0.75, "Ga133": 1.52, "C142": -0.38}, "gap_eV": {"r²SCAN+rVV10": 2.68, "HSE06-D3(BJ)": 3.59}, "dipole_e_Å": 0.52, "other_bonds_since_the_reactants": "F129–Ga133 formed, and Zr107–F125 and Zr108–F126 parted"}, {"state": "the surface after the step", "is": "a minimum", "lengths_Å": {"C142–Zr112": 2.21}, "stiff_vibrations_per_cm": [1412, 1415, 2994, 3084, 3131], "bonded_neighbours_Å": {"Zr112": "O109 2.03, O88 2.19, O86 2.23, F102 2.20, F118 2.24, F121 2.35, F117 2.37, C142 2.21", "C142": "H145 1.09, H144 1.09, H143 1.10, Zr112 2.21"}, "bader_charges_e": {"Zr112": 2.61, "C142": -0.47}, "gap_eV": {"r²SCAN+rVV10": 2.61, "HSE06-D3(BJ)": 3.54}, "band_edges_from_the_vacuum_eV": {"r²SCAN+rVV10": {"highest_filled": -7.33, "lowest_empty": -4.72}, "HSE06-D3(BJ)": {"highest_filled": -7.98, "lowest_empty": -4.44}}, "dipole_e_Å": 0.16}, {"state": "the leaving gas", "is": "a molecule of GaC₂H₆F", "lengths_Å": {"Ga133–F131": 1.77}, "bonded_neighbours_Å": {"F131": "Ga133 1.77", "Ga133": "F131 1.77, C138 1.94, C134 1.94"}, "bader_charges_e": {"F131": -0.76, "Ga133": 1.49}, "homo_lumo_gap_eV": {"r²SCAN+rVV10": 5.88, "HSE06-D3(BJ)": 6.65}}]}, "structures": {"about": "Positions in Å of the reacting groups and the atoms that hold them, with the vacuum along +z. The minima and saddles are r²SCAN+rVV10's. The slab is periodic in its plane, so two bonded atoms may be printed a cell apart.", "the path's start": "Zr112 -1.42 3.37 15.07; F129 1.77 4.52 16.28; F131 -1.02 3.97 16.86; Ga133 -0.83 2.94 18.97; C134 1.13 2.86 19.03; H135 1.53 2.19 18.27; H136 1.58 3.84 18.91; H137 1.45 2.47 20.01; C138 -1.83 4.40 19.82; H139 -1.94 4.23 20.89; H140 -1.30 5.35 19.70; H141 -2.83 4.50 19.39; C142 -1.81 1.34 18.36; H143 -2.79 1.58 17.95; H144 -1.22 0.77 17.63; H145 -1.98 0.67 19.20", "saddle 1": "Zr112 -1.42 3.34 15.41; F129 1.89 4.64 16.33; F131 -0.70 4.56 16.90; Ga133 -0.60 3.82 18.68; C134 1.13 3.02 18.96; H135 1.41 2.40 18.11; H136 1.88 3.81 19.07; H137 1.13 2.42 19.87; C138 -1.95 4.86 19.59; H139 -2.22 4.42 20.55; H140 -1.58 5.87 19.77; H141 -2.85 4.92 18.97; C142 -1.69 2.05 17.42; H143 -2.61 1.50 17.21; H144 -0.89 1.32 17.57; H145 -2.01 2.41 18.43", "saddle 2": "Zr112 -1.43 3.37 15.37; F129 1.88 4.72 16.32; F131 -0.65 4.54 16.93; Ga133 -0.27 4.13 18.75; C134 1.40 3.19 18.93; H135 1.58 2.57 18.06; H136 2.20 3.91 19.02; H137 1.38 2.57 19.83; C138 -1.56 5.21 19.68; H139 -1.73 4.85 20.70; H140 -1.18 6.23 19.73; H141 -2.51 5.22 19.14; C142 -1.74 2.26 17.38; H143 -2.35 1.36 17.36; H144 -0.77 1.96 17.82; H145 -2.29 2.95 18.04", "the path's end": "Zr112 -1.46 3.37 15.61; F129 1.91 4.83 16.36; F131 -0.58 4.50 17.09; Ga133 1.06 4.68 18.20; C134 1.68 2.93 18.72; H135 1.59 2.19 17.93; H136 2.73 3.01 19.00; H137 1.13 2.58 19.60; C138 0.98 6.46 18.94; H139 1.41 6.46 19.94; H140 1.55 7.15 18.31; H141 -0.05 6.80 18.98; C142 -1.77 2.20 17.49; H143 -2.48 1.37 17.41; H144 -0.81 1.83 17.87; H145 -2.18 2.92 18.20", "the deeper bound state": "O86 -0.19 2.76 13.37; O88 -3.09 3.77 13.65; F102 -0.10 5.10 14.51; Zr103 -1.77 -0.33 14.82; O109 -2.20 1.60 14.74; Zr112 -1.41 3.45 15.11; F117 -2.43 5.51 15.41; F118 0.33 2.20 15.75; F121 -3.52 3.32 16.00; F128 -4.73 1.05 16.33; F131 -2.47 -0.02 16.76; Ga133 -3.95 0.31 18.05; C134 -3.57 1.92 19.04; H135 -3.69 2.80 18.41; H136 -4.26 1.99 19.88; H137 -2.55 1.90 19.44; C138 -4.65 -1.45 18.42; H139 -4.25 -2.21 17.75; H140 -4.37 -1.71 19.44; H141 -5.73 -1.45 18.35; C142 -1.10 3.80 17.26; H143 -0.09 4.18 17.44; H144 -1.84 4.47 17.70; H145 -1.19 2.82 17.73"}, "notes_on_the_results": {"doubts": ["The highest saddle lies 0.8 eV above the top of the potential's best path. Either the potential is that far off here, or DFT has lost a lower route."]}, "run_times": ["search for a molecule's low forms with the learned potential OrbMol-v2, 2 runs (10 to 13 atoms): 24 to 27 s each on 8 vCPUs (AMD EPYC).", "search for the step's paths with the learned potential PET-MAD and D3(BJ) (145 atoms): 20,041 s on 16 vCPUs (AMD EPYC).", "r²SCAN+rVV10 relaxation, with the learned potential PET-MAD choosing the steps, 11 runs (132 to 145 atoms): 41 to 536 s each on 16 vCPUs (AMD EPYC, Intel Xeon).", "r²SCAN+rVV10 single point, with a search for lower electronic states, 18 runs (132 to 145 atoms): 85 to 336 s each on 16 vCPUs (AMD EPYC, AMD EPYC 9755, Intel Xeon, Intel Xeon 6975P-C).", "r²SCAN+rVV10 relaxation of a molecule in the DFT code, with the learned potential PET-MAD choosing the steps, 3 runs (10 to 13 atoms): 25 to 38 s each on 8 vCPUs (AMD EPYC).", "r²SCAN+rVV10 single point of a molecule in the DFT code, with a search for lower electronic states, 5 runs (10 to 13 atoms): 36 to 49 s each on 8 vCPUs (AMD EPYC, AMD EPYC 9755).", "r²SCAN+rVV10 search for saddles and their ends in the DFT code, with the learned potential PET-MAD choosing the steps (145 atoms): 4,708 s on 16 vCPUs (AMD EPYC).", "rev-vdW-DF2 single point of a molecule in the DFT code, with a search for lower electronic states, 4 runs (10 to 13 atoms): 23 to 67 s each on 8 vCPUs (AMD EPYC, Intel Xeon).", "RPBE single point of a molecule in the DFT code, with a search for lower electronic states, 4 runs (10 to 13 atoms): 12 to 22 s each on 8 vCPUs (AMD EPYC, AMD EPYC 9755).", "HSE06-D3(BJ) single point of a molecule in the DFT code, with a search for lower electronic states, 3 runs (10 to 13 atoms): 41 to 43 s each on 8 vCPUs (AMD EPYC, AMD EPYC 9755, Intel Xeon).", "ωB97M-V single point of a molecule in the DFT code, with a search for lower electronic states, 2 runs (10 to 13 atoms): 85 to 178 s each on 8 vCPUs (AMD EPYC, Intel Xeon).", "rev-vdW-DF2 single point, with a search for lower electronic states, 4 runs (132 to 145 atoms): 43 to 249 s each on 16 vCPUs (AMD EPYC, Intel Xeon Platinum 8259CL).", "RPBE single point, with a search for lower electronic states, 4 runs (132 to 145 atoms): 34 to 120 s each on 16 vCPUs (AMD EPYC, Intel Xeon 6975P-C).", "HSE06-D3(BJ) single point, with a search for lower electronic states, 3 runs (132 to 135 atoms): 19 to 31 s each on one H200.", "ωB97M-V single point, with a search for lower electronic states, 3 runs (132 to 135 atoms): 42 to 62 s each on one H200.", "rev-vdW-DF2 single points on 5 structures in the DFT code, with a search for lower electronic states (145 atoms): 571 s on 16 vCPUs (Intel Xeon).", "RPBE single points on 5 structures in the DFT code, with a search for lower electronic states (145 atoms): 435 s on 16 vCPUs (AMD EPYC 9755).", "HSE06-D3(BJ) single points on 5 structures in the DFT code, with a search for lower electronic states (145 atoms): 115 s on one H100.", "ωB97M-V single points on 5 structures in the DFT code, with a search for lower electronic states (145 atoms): 328 s on one H100.", "r²SCAN+rVV10 force constants by finite differences in the DFT code, 6 runs (132 to 145 atoms): 98 to 2,308 s each on 16 vCPUs (AMD EPYC, AMD EPYC 9755, Intel Xeon).", "r²SCAN+rVV10 force constants by finite differences in the DFT code, 2 runs (10 to 13 atoms): 337 to 689 s each on 8 vCPUs (AMD EPYC, Intel Xeon).", "search for bound states with the learned potential PET-MAD and D3(BJ) (145 atoms): 464 s on 16 vCPUs (Intel Xeon).", "HSE06-D3(BJ) single point, with a search for lower electronic states (145 atoms): 27 s on one H100.", "ωB97M-V single point, with a search for lower electronic states (145 atoms): 61 s on one H100.", "search for low forms with the learned potential PET-MAD and D3(BJ) (135 atoms): 1,459 s on 16 vCPUs (AMD EPYC).", "r²SCAN+rVV10 relaxation of a molecule in the DFT code, with the learned potential OrbMol-v2 choosing the steps, 2 runs (10 to 13 atoms): 18 to 20 s each on 16 vCPUs (AMD EPYC).", "HSE06-D3(BJ) single point of a molecule in the DFT code, with a search for lower electronic states (13 atoms): 14 s on one H200.", "ωB97M-V single point of a molecule in the DFT code, with a search for lower electronic states, 2 runs (10 to 13 atoms): 19 to 20 s each on one H200.", "a run of the DFT code that needed more memory (10 atoms): 65 s on 8 vCPUs (AMD EPYC)."]}